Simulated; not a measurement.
{"formula": "ZnBe3O4", "space_group": "I-42m", "property": "effective masses", "method": {"name": "r²SCAN without spin–orbit coupling or phonons, as the bare bands' conductivity masses, averaged over each edge's carriers at 300 K", "program": "The DFT code and BoltzTraP2 26.3.1", "known_error": "In our tests against HSE06 with spin–orbit coupling, r²SCAN's mean masses were 8% off for the electrons of 12 semiconductors and 13% off for the holes of nine, which were mostly too light."}, "notes": ["A carrier's mass is the harmonic mean over directions.", "The distance to the next band is the least at one k-point, among the states within 0.1 eV of the edge.", "The remaining notes are on the crystal's structure and ground state.", "The gap in r²SCAN is typically 20 to 30% too narrow, by our tests."], "values": {"electron_mass_mₑ": 0.46, "electron_masses_by_direction_mₑ": {"in the ab plane": 0.45, "along c": 0.47}, "electron_density_of_states_mass_mₑ": 0.45, "effective_density_of_conduction_states_at_300_K_per_cm3": 7.6e+18, "conduction_bottom_at": "Γ", "distance_to_the_next_conduction_band_eV": 1.85, "hole_mass_mₑ": 1.7, "hole_masses_by_direction_mₑ": {"in the ab plane": 1.5, "along c": 2.1}, "hole_density_of_states_mass_mₑ": 4.1, "effective_density_of_valence_states_at_300_K_per_cm3": 2.1e+20, "valence_top_at": "Γ", "distance_to_the_next_valence_band_eV": 0.0}, "structure": {"cell": {"a": 4.021, "c": 7.839}, "sites": [["Zn", "2a", 0, 0, 0], ["Be", "2b", 0, 0, 0.5], ["Be", "4d", 0, 0.5, 0.25], ["O", "8i", 0.2209, 0.2209, 0.3631]], "relaxed_in": "r²SCAN", "starting_structure": "a calculated one from the Materials Project"}, "ground_state": {"method": "r²SCAN", "program": "dft", "energy_above_hull_meV_per_atom": 83, "magnetic_order": "none"}, "notes_on_the_results": {"notes": ["Two bands meet at the valence top."]}, "run_times": {"this_property": ["r²SCAN single point with band energies, 6 runs (8 atoms, 128 k-points): from 4 s (bands at 23 k-points) to 12 s (bands at 320 k-points) on 4 vCPUs (AMD EPYC), summing to 55 s.", "BoltzTraP2, band interpolation and Boltzmann transport (8 atoms, 4 bands, 602 irreducible k-points): 36 s on 4 vCPUs (Intel Xeon).", "Together these used 6.1 vCPU-minutes."]}}